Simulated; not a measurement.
{"formula": "Zr2.25Rh0.75N4", "space_group": "Pnma", "property": "random alloy", "of": {"alloy": "(Zr1-xRhx)3N4", "x": 0.25}, "method": {"name": "r²SCAN on a special quasirandom cell of 56 atoms, at 0 K and without the entropy of mixing; the gap is HSE06's without spin–orbit coupling, from that cell's highest filled level to its lowest empty one", "program": "The DFT code, and icet 4.0 for the arrangement", "known_error": "We have no test on such magnets, and in our tests on 44 magnetic insulators of 3d metals HSE06 missed the measured gap by 0.7 eV on average."}, "notes": ["The gap is that of one small arrangement, whose outermost levels may lie on a few atoms, so it can differ in a larger cell.", "Without a U, r²SCAN's gap in a compound with moments on an open d shell can be several times too narrow, or missing.", "HSE06 can hold up the moments of an open d shell, and open a false gap in a compound that is really a metal, or make a real gap far too wide.", "r²SCAN can choose the wrong magnetic order for an end member, or give one to a crystal that really has none.", "Spin–orbit coupling is left out, though it is strong on Rh, and can change or remove the moments, and with them the order and any gap.", "Rh is spread evenly over 3 kinds of site, though real atoms may prefer one.", "The formation energy is relative to fcc Rh, ω-Zr (lower in r²SCAN than its usual form) and N₂ molecules."], "structure": {"cell": {"a": 9.68, "b": 3.233, "c": 10.638}, "sites": [[{"Zr": 0.75, "Rh": 0.25}, "4c", 0.0701, 0.25, 0.122], [{"Zr": 0.75, "Rh": 0.25}, "4c", 0.1061, 0.25, 0.5964], [{"Zr": 0.75, "Rh": 0.25}, "4c", 0.2231, 0.25, 0.8558], ["N", "4c", 0.0058, 0.25, 0.7722], ["N", "4c", 0.2618, 0.25, 0.2158], ["N", "4c", 0.3598, 0.25, 0.4838], ["N", "4c", 0.3966, 0.25, 0.9716]], "relaxed_in": "r²SCAN", "starting_structure": "one between the relaxed Zr3N4 and Rh3N4, both begun in the structure of Zr3N4, which is a calculated one from the Materials Project"}, "values": {"band_gap_eV": 0.91, "mixing_energy_meV_per_atom": 74.7, "interaction_parameter_eV_per_shared_site": 0.93, "formation_energy_eV_per_atom": -1.116, "net_spin_moment_μB_per_atom": 0.04, "mean_sizes_of_spin_moments_in_atomic_spheres_μB": {"Rh": 0.12}, "density_g_per_cm3": 6.75, "volume_Å3_per_atom": 11.89, "volume_above_vegards_law_percent": -0.1}, "ground_state": {"method": "r²SCAN", "program": "dft", "energy_above_hull_meV_per_atom": 241}, "notes_on_the_results": {"notes": ["Rh3N4 keeps this space group, but differs much from Zr3N4 in its atoms' places or its cell's shape, and the mixing energy and Vegard's law are taken from that form.", "Among measured and predicted phases the hull is of Zr3N4 (Pnma), solid N2 (Pa-3) and Rh, and lies 166 meV per atom below those end members.", "The cell's spins were started in the ferromagnetic order that was found for Rh3N4. No other start was tried, so a lower state may exist, and a real alloy's spins may be disordered. The mixing energy is taken from each end member's own lowest state, which for Zr3N4 has no moments.", "The structure is the supercell's average, in Zr3N4's symmetry, and the atoms lie up to 0.34 Å from its sites. A learned potential took the relaxation's first steps, and DFT finished it."]}, "run_times": {"this_property": ["r²SCAN single point (28 atoms, 32 k-points, spin-polarised): 23 s on 4 vCPUs (AMD EPYC).", "r²SCAN single point (28 atoms, 108 k-points): 11 s on 16 vCPUs (AMD EPYC).", "r²SCAN relaxation (28 atoms, 32 k-points, 6 steps): 8 s on 16 vCPUs (AMD EPYC).", "r²SCAN single point with band energies (28 atoms, 32 k-points, bands at 71 k-points): 11 s on 16 vCPUs (AMD EPYC).", "r²SCAN single point with band energies (28 atoms, 32 k-points, bands at 15 k-points): 12 s on 4 vCPUs (AMD EPYC).", "The learned potential PET-MAD, first guess at the structure, which DFT may not use (28 atoms): 15 s on 4 vCPUs (Intel Xeon).", "r²SCAN single point, 3 runs (28 atoms): from 18 s (108 k-points, light settings) to 43 s (40 k-points, spin-polarised) on 4 vCPUs (AMD EPYC), summing to 89 s.", "r²SCAN single point, 22 runs: from 13 s (28 atoms, 108 k-points, spin-polarised, light settings) to 4.4 min (56 atoms, 144 k-points, spin-polarised) on 16 vCPUs (AMD EPYC), summing to 16 min.", "r²SCAN relaxation, 10 runs: from 8 s (28 atoms, 48 k-points, 2 steps) to 4.6 min (56 atoms, 72 k-points, spin-polarised, 6 steps) on 16 vCPUs (AMD EPYC), summing to 18 min.", "r²SCAN single point with band energies, 4 runs (spin-polarised): from 3.7 min (28 atoms, 288 k-points, bands at 231 k-points) to 7.7 min (56 atoms, 144 k-points, bands at 134 k-points) on 16 vCPUs (AMD EPYC), summing to 23 min.", "The learned potential PET-OMat, relaxations of the shaken end members, with the choice of their supercell (56 atoms): 33 s on 4 vCPUs (Intel Xeon).", "icet and the learned potential PET-OMat, search for a special quasirandom structure, and its relaxation to start DFT from (56 atoms): 47 s on 4 vCPUs (Intel Xeon).", "r²SCAN relaxation, unconverged, 3 runs (56 atoms, 72 k-points, spin-polarised): from 7.5 min to 10 min (both of those: 6 steps) on 16 vCPUs (AMD EPYC), summing to 25 min.", "HSE06 single point with band energies, 5 runs (56 atoms, 16 k-points, spin-polarised): from 3.8 min (bands at 4 k-points) to 6.3 min (bands at 15 k-points) on 32 vCPUs (AMD EPYC), summing to 27 min.", "PBEsol+U single point, 6 runs (56 atoms, 4 k-points, spin-polarised): 16 to 22 s each on 4 vCPUs (AMD EPYC), summing to 2.0 min.", "PBEsol+U search for the lowest filling of the orbitals (56 atoms, 4 k-points, spin-polarised, light settings): 1.7 min on 4 vCPUs (AMD EPYC).", "Together these used 37 vCPU-hours.", "Its runs, timed or not, include those on its pure end members."]}}